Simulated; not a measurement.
{"material": "amorphous SiO₂/largely crystalline HfO₂ with an oxide layer of 75% Nb and 25% Ba", "family": "dipole layers between amorphous silica and largely crystalline hafnia", "design": {"dopant": "Nb", "codopant": "Ba", "share": 25}, "added_cations_1e14_per_cm2": {"Ba": 1.81, "Nb": 5.44}, "method": "Learned potentials made this structure. NEP89 quenched the two films, and PET-MAD relaxed them, and then, with every mass set to 25 u, melted the middle of the stack at 5000 K, held it at 3200 K for 4.5 ps, cooled it to 1400 K in 9 ps and then to 100 K, and relaxed it. r²SCAN at 500 eV (PAW, Γ point, dipole correction) then relaxed it for up to 12 steps, towards 0.12 eV/Å. Atoms tagged 0 stayed where the potentials put them, and those tagged 2 moved as one body. The undoped stacks' and crystalline oxides' values were calculated beforehand in the DFT code, with the same PAW files. A threshold shift is the vacuum step of a blank, which is the same stack with a layer of HfO₂, less this stack's.", "check_against_measurements": "This method missed its check: for six elements, differences between mean shifts were 0.32 V off, where 0.25 was allowed and predicting no change gives 0.44. That supports a large change's direction, and not its size. The other quantities are unchecked. No measured shift was compared for Ba. No measured shift was compared for Nb.", "limits": "There is no silicon channel, gate metal or fixed charge, and the layer was put at the interface by hand. The potentials have no explicit long-range electrostatics. PET-MAD's energies favour large dipoles more than r²SCAN's do, so it probably exaggerates differences between layers. The slab's free faces can set its gap. The melt's height is fixed by an assumed volume for each oxide, which the added thickness mostly repeats.", "note": "This is one small glass. Its step scatters from glass to glass by 0.6 to 1.2 V, depending on the layer, so only the mean of many is a prediction. A state's shares are as the DFT code divides it among the atoms, and another division would give other shares.", "zero_of_the_shifts": "The blank only adds HfO₂ to HfO₂, which should shift nothing, yet its vacuum step lies 0.26 ± 0.05 V from that of the stack with no layer, for an unknown cause. So the zero of these shifts is unsure by about that much, and those from the blank were mostly more negative than the measured ones.", "threshold_shift_of_all_cells_V": {"mean": -0.672, "standard_error": 0.066, "cells": 127, "mean_from_the_stack_with_no_layer": -0.406}, "r2SCAN": {"vacuum_step_hafnia_less_silica_eV": -0.524, "slab_gap_eV": 3.185, "highest_filled_state_shares": {"O": 0.94, "Si": 0.0, "Hf": 0.05, "Ba": 0.0, "Nb": 0.0}, "lowest_empty_state_shares": {"O": 0.34, "Si": 0.0, "Hf": 0.03, "Ba": 0.01, "Nb": 0.62}, "threshold_shift_V": -0.858, "largest_force_left_eV_per_angstrom": 0.095, "dopants": {"Ba": {"effective_coordination_number": 5.93, "oxygen_bond_angstrom": 2.702, "share_of_its_oxygens_on_Si": 0.46, "share_of_its_oxygens_on_Hf": 0.15}, "Nb": {"effective_coordination_number": 4.56, "oxygen_bond_angstrom": 1.929, "share_of_its_oxygens_on_Si": 0.12, "share_of_its_oxygens_on_Hf": 0.56}}, "Si_O_Si_bridges": 46, "oxygens_on_one_Si": 4, "O_O_bonds": 0}, "structure_from_the_learned_potentials": {"cell_angstrom": [10.5, 10.5, 30.0], "elements": "O O O O O O O O Si O Si O O O Si O Si O O Si O Si O O Si Si Si O O O Si O O O Si O Si O O O Si O O O O O O O O Si Si Si Si O Si O O O O Si O O Si O Si O Si O O O Si Si Hf O O Hf Hf O O O O Hf O O O O O Hf O Hf O O O O Hf O O Hf O Hf O Hf O O O O O O Hf O O O O Hf Hf Hf O Hf O O Hf O O O Hf O Hf O O O Hf Hf O O Hf O Hf O O O Hf O Hf O O O O Ba Nb O O O O O O O O Ba Nb Nb O O Nb O O Nb Nb O O", "tags": "0010101011011011001010000001111001010101011010001010001011110011101010112121222212122121111211212112121222112222121121221121221221221121111212111111111111111111111111111", "positions_angstrom": [[5.346, 7.885, 5.648], [6.791, 5.822, 6.049], [5.096, 1.556, 12.265], [0.037, 2.566, 6.864], [6.208, 6.202, 12.065], [3.437, 4.273, 8.283], [7.668, 8.352, 12.191], [1.665, 0.792, 5.896], [3.594, 8.863, 11.289], [7.094, 1.738, 10.463], [1.586, 2.216, 6.658], [7.338, 4.959, 10.112], [10.233, 8.314, 11.399], [2.336, 8.826, 7.394], [8.23, 0.973, 9.591], [1.558, 3.274, 9.93], [7.77, 0.373, 6.497], [4.191, 5.452, 6.024], [6.779, 3.599, 12.301], [1.474, 7.513, 7.871], [2.479, 2.036, 12.472], [8.383, 5.905, 6.318], [7.542, 0.557, 8.092], [5.347, 9.317, 7.844], [9.937, 8.491, 6.108], [5.214, 8.133, 8.959], [2.143, 9.734, 6.033], [10.311, 3.33, 11.896], [9.438, 2.023, 18.722], [3.856, 8.289, 9.797], [8.946, 9.225, 11.739], [5.153, 6.782, 8.044], [8.458, 3.424, 8.183], [8.712, 5.424, 12.334], [2.932, 2.97, 9.098], [3.347, 10.432, 11.203], [5.375, 6.476, 6.447], [4.925, 8.493, 12.164], [8.534, 5.994, 7.943], [2.27, 8.085, 11.836], [9.028, 3.075, 6.685], [7.457, 1.15, 13.037], [9.934, 4.604, 9.778], [8.937, 9.77, 6.198], [0.737, 5.961, 11.796], [9.098, 7.178, 5.571], [3.725, 9.862, 5.592], [1.899, 6.135, 7.091], [8.606, 10.124, 10.448], [8.52, 4.809, 9.054], [6.277, 7.763, 11.641], [2.922, 4.879, 6.852], [5.168, 9.394, 6.216], [10.449, 7.977, 7.562], [7.972, 0.106, 14.147], [0.84, 8.941, 5.329], [6.407, 8.009, 10.029], [9.67, 1.829, 9.768], [9.268, 9.956, 13.217], [0.008, 3.149, 10.273], [6.382, 10.398, 5.783], [2.355, 1.893, 8.044], [1.022, 7.369, 11.051], [3.946, 2.321, 10.143], [6.591, 2.02, 11.995], [8.192, 1.866, 5.989], [3.639, 1.51, 11.565], [2.261, 3.598, 6.06], [1.391, 7.234, 9.485], [8.988, 4.465, 5.834], [10.233, 4.87, 12.5], [7.261, 5.017, 11.739], [4.057, 2.52, 24.246], [6.909, 0.715, 20.873], [2.768, 4.273, 24.616], [5.705, 7.752, 19.346], [1.391, 4.272, 23.146], [0.269, 9.522, 22.849], [8.049, 6.015, 22.655], [8.043, 9.517, 22.655], [9.379, 4.306, 20.561], [4.053, 9.52, 24.247], [1.261, 2.922, 16.147], [5.522, 6.021, 22.848], [5.207, 7.77, 24.667], [3.532, 4.486, 17.011], [2.795, 9.52, 22.663], [5.75, 4.264, 19.219], [6.847, 4.13, 20.938], [2.937, 2.563, 17.296], [8.5, 0.828, 15.483], [8.013, 7.768, 24.607], [7.103, 9.38, 18.973], [1.288, 7.962, 17.366], [1.39, 7.773, 23.148], [9.521, 7.76, 20.921], [2.762, 0.77, 24.618], [3.15, 9.562, 20.545], [1.687, 7.854, 20.902], [4.059, 6.02, 24.244], [9.471, 0.826, 20.974], [6.642, 4.271, 23.141], [6.918, 2.514, 18.873], [10.454, 7.772, 24.671], [5.209, 4.27, 24.668], [2.765, 7.773, 24.619], [4.542, 9.46, 18.87], [1.818, 2.316, 18.902], [9.302, 9.52, 24.239], [2.799, 6.024, 22.662], [0.271, 2.522, 22.85], [5.518, 9.522, 22.851], [4.262, 4.277, 20.624], [9.304, 2.521, 24.24], [5.734, 0.718, 19.214], [0.323, 0.848, 19.454], [5.205, 0.771, 24.67], [3.013, 2.594, 20.577], [8.012, 0.773, 24.604], [10.452, 0.771, 24.668], [0.427, 7.87, 19.264], [3.703, 7.796, 16.646], [8.015, 4.273, 24.617], [6.91, 7.84, 21.011], [6.635, 0.772, 23.138], [8.046, 2.529, 22.656], [8.388, 9.505, 20.602], [0.274, 6.023, 22.855], [10.456, 4.269, 24.67], [1.688, 0.807, 21.037], [1.388, 0.772, 23.146], [9.303, 6.019, 24.242], [1.823, 4.264, 21.065], [6.94, 6.001, 19.23], [6.638, 7.772, 23.138], [9.725, 4.627, 17.63], [3.051, 5.945, 20.578], [9.274, 6.774, 18.703], [4.214, 0.806, 20.658], [2.797, 2.518, 22.664], [8.459, 6.021, 20.619], [5.519, 2.522, 22.85], [8.391, 2.576, 20.43], [1.902, 9.816, 18.888], [1.805, 6.089, 18.953], [7.052, 4.411, 17.284], [7.017, 9.439, 14.771], [0.176, 7.756, 14.811], [7.489, 2.37, 16.635], [0.166, 4.75, 14.02], [8.93, 3.223, 15.549], [8.945, 6.077, 15.695], [4.428, 6.11, 18.832], [4.211, 7.768, 20.764], [1.739, 9.735, 15.453], [1.423, 5.74, 16.082], [6.662, 0.574, 17.269], [0.729, 1.477, 13.979], [2.642, 9.394, 16.975], [10.411, 4.295, 15.98], [6.79, 7.54, 17.158], [3.398, 0.68, 16.885], [7.422, 9.319, 16.713], [6.113, 2.579, 15.651], [4.438, 2.531, 18.78], [8.159, 5.952, 17.334], [2.764, 6.193, 17.28], [9.126, 8.951, 16.631], [9.874, 9.587, 19.147]]}, "structure_after_r2SCAN": {"cell_angstrom": [10.5, 10.5, 30.0], "elements": "O O O O O O O O Si O Si O O O Si O Si O O Si O Si O O Si Si Si O O O Si O O O Si O Si O O O Si O O O O O O O O Si Si Si Si O Si O O O O Si O O Si O Si O Si O O O Si Si Hf O O Hf Hf O O O O Hf O O O O O Hf O Hf O O O O Hf O O Hf O Hf O Hf O O O O O O Hf O O O O Hf Hf Hf O Hf O O Hf O O O Hf O Hf O O O Hf Hf O O Hf O Hf O O O Hf O Hf O O O O Ba Nb O O O O O O O O Ba Nb Nb O O Nb O O Nb Nb O O", "tags": "0010101011011011001010000001111001010101011010001010001011110011101010112121222212122121111211212112121222112222121121221121221221221121111212111111111111111111111111111", "positions_angstrom": [[5.346, 7.885, 5.648], [6.791, 5.822, 6.049], [5.224, 1.494, 12.17], [0.037, 2.566, 6.864], [6.37, 6.305, 12.149], [3.437, 4.273, 8.283], [7.715, 8.53, 12.167], [1.665, 0.792, 5.896], [3.629, 8.911, 11.301], [7.177, 1.854, 10.394], [1.586, 2.216, 6.658], [7.427, 5.032, 10.185], [10.263, 8.334, 11.278], [2.336, 8.826, 7.394], [8.281, 1.025, 9.55], [1.591, 3.297, 9.943], [7.77, 0.373, 6.497], [4.191, 5.452, 6.024], [6.76, 3.669, 12.288], [1.474, 7.513, 7.871], [2.664, 2.211, 12.461], [8.383, 5.905, 6.318], [7.542, 0.557, 8.092], [5.347, 9.317, 7.844], [9.937, 8.491, 6.108], [5.214, 8.133, 8.959], [2.143, 9.734, 6.033], [10.378, 3.362, 11.899], [10.413, 2.478, 18.63], [3.872, 8.342, 9.806], [9.039, 9.308, 11.664], [5.153, 6.782, 8.044], [8.458, 3.424, 8.183], [8.82, 5.368, 12.485], [2.932, 2.97, 9.098], [3.331, 10.471, 11.258], [5.375, 6.476, 6.447], [4.964, 8.53, 12.164], [8.534, 5.994, 7.943], [2.296, 8.116, 11.843], [9.028, 3.075, 6.685], [7.619, 1.268, 12.92], [9.958, 4.606, 9.737], [8.937, 9.77, 6.198], [0.767, 5.984, 11.692], [9.098, 7.178, 5.571], [3.725, 9.862, 5.592], [1.899, 6.135, 7.091], [8.656, 10.163, 10.359], [8.52, 4.809, 9.054], [6.352, 7.844, 11.654], [2.922, 4.879, 6.852], [5.168, 9.394, 6.216], [10.449, 7.977, 7.562], [8.312, 0.331, 14.008], [0.84, 8.941, 5.329], [6.414, 8.009, 10.027], [9.734, 1.856, 9.73], [9.508, 10.11, 13.042], [0.042, 3.176, 10.277], [6.382, 10.398, 5.783], [2.355, 1.893, 8.044], [1.061, 7.4, 11.011], [3.99, 2.301, 10.085], [6.674, 2.095, 11.929], [8.192, 1.866, 5.989], [3.731, 1.548, 11.542], [2.261, 3.598, 6.06], [1.465, 7.251, 9.466], [8.988, 4.465, 5.834], [10.384, 4.895, 12.527], [7.367, 5.075, 11.819], [5.044, 2.971, 24.094], [7.878, 1.162, 20.74], [3.755, 4.724, 24.464], [6.628, 8.19, 19.216], [2.378, 4.723, 22.994], [1.256, 9.973, 22.698], [9.036, 6.466, 22.504], [9.03, 9.968, 22.503], [10.345, 4.763, 20.426], [5.04, 9.971, 24.095], [2.083, 3.305, 16.083], [6.509, 6.472, 22.696], [6.194, 8.221, 24.515], [4.35, 4.933, 16.796], [3.782, 9.971, 22.512], [6.68, 4.705, 19.096], [7.818, 4.581, 20.795], [3.863, 2.97, 17.109], [8.978, 1.17, 15.202], [9.0, 8.22, 24.456], [8.037, 9.846, 18.818], [2.13, 8.343, 17.175], [2.377, 8.224, 22.996], [10.483, 8.192, 20.756], [3.749, 1.221, 24.466], [4.089, 9.996, 20.39], [2.64, 8.31, 20.728], [5.046, 6.471, 24.092], [10.436, 1.252, 20.845], [7.629, 4.722, 22.989], [7.85, 2.964, 18.741], [11.441, 8.224, 24.519], [6.196, 4.722, 24.517], [3.752, 8.224, 24.468], [5.491, 9.906, 18.772], [2.78, 2.709, 18.733], [10.289, 9.971, 24.087], [3.786, 6.475, 22.511], [1.258, 2.973, 22.698], [6.505, 9.973, 22.699], [5.209, 4.731, 20.483], [10.291, 2.972, 24.088], [6.656, 1.176, 19.129], [1.269, 1.27, 19.319], [6.192, 1.222, 24.519], [3.951, 3.049, 20.414], [8.999, 1.224, 24.452], [11.439, 1.222, 24.516], [1.339, 8.3, 19.106], [4.52, 8.21, 16.432], [9.002, 4.724, 24.465], [7.876, 8.297, 20.85], [7.622, 1.223, 22.987], [9.032, 2.98, 22.504], [9.342, 9.947, 20.452], [1.261, 6.474, 22.703], [11.443, 4.72, 24.518], [2.65, 1.233, 20.878], [2.375, 1.223, 22.994], [10.29, 6.47, 24.09], [2.774, 4.71, 20.897], [7.849, 6.429, 19.106], [7.625, 8.223, 22.986], [10.488, 5.035, 17.527], [3.982, 6.392, 20.413], [10.158, 7.232, 18.518], [5.152, 1.268, 20.523], [3.784, 2.969, 22.512], [9.4, 6.456, 20.468], [6.506, 2.973, 22.698], [9.365, 3.027, 20.293], [2.828, 10.209, 18.7], [2.696, 6.52, 18.797], [7.812, 4.877, 17.128], [7.462, 9.708, 14.814], [1.008, 8.134, 14.67], [8.141, 2.826, 16.489], [0.648, 4.823, 13.922], [9.724, 3.488, 15.582], [9.755, 6.49, 15.556], [5.307, 6.564, 18.653], [5.16, 8.197, 20.635], [2.474, 10.186, 15.328], [2.188, 6.098, 15.906], [7.439, 1.043, 17.156], [1.02, 1.746, 14.129], [3.475, 9.823, 16.778], [11.239, 4.66, 15.92], [7.634, 7.983, 17.08], [4.287, 1.07, 16.696], [8.235, 9.779, 16.634], [6.739, 3.074, 15.538], [5.356, 2.996, 18.605], [8.98, 6.397, 17.196], [3.593, 6.621, 17.102], [9.936, 9.46, 16.374], [10.8, 10.025, 18.976]]}, "run_times": ["melt and quench of 2 cells with the learned potential PET-MAD, 64 runs (169 atoms): 2,236 to 5,344 s each on 4 vCPUs (AMD EPYC, Intel Xeon).", "r²SCAN relaxation, 127 runs (169 atoms): 127 to 1,087 s each on 16 vCPUs (AMD EPYC, Intel Xeon).", "HSE06 single point, 4 runs (169 atoms): 777 to 958 s each on 16 vCPUs (Intel Xeon)."]}